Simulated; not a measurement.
{"formula": "LiV4Ru5", "space_group": "P4/mmm", "property": "electric field gradients and quadrupole couplings", "method": {"name": "r²SCAN", "program": "dft", "known_error": "In our tests on 74 crystals, none a known magnet or with a U, 83 quadrupole couplings lay typically 10% from the measured ones, but small ones can be far off, and in four salts with nearly degenerate d orbitals Fe's Mössbauer splittings were mostly 1.6 to 3 times too large."}, "notes": ["The gradients are for atoms at rest. Vzz is the tensor's principal value of largest size. A coupling is the size of eQVzz/h, for the isotope's tabulated quadrupole moment Q (Stone, IAEA, INDC(NDS)-0833, 2021). A site's number counts its element's sites in the structure's order.", "The gradients are those of the magnetic state, whose order, uneven filling of the orbitals or slight distortion can give a site a gradient or an asymmetry that the structure's symmetry forbids. Where it makes a site's atoms differ, the largest is given. An NQR line leaves out the hyperfine field of that order, which would split it."], "caution": "Some of these results are doubtful; see the notes after them.", "structure": {"cell": {"a": 2.979, "c": 14.806}, "sites": [["Li", "1a", 0, 0, 0], ["V", "2g", 0, 0, 0.1879], ["V", "2g", 0, 0, 0.3967], ["Ru", "1d", 0.5, 0.5, 0.5], ["Ru", "2h", 0.5, 0.5, 0.1013], ["Ru", "2h", 0.5, 0.5, 0.2988]], "relaxed_in": "r²SCAN", "starting_structure": "a calculated one from the Alexandria database"}, "values": {"sites": {"Li": {"Vzz_1e21_V_per_m2": 0.05, "asymmetry": 0.0, "isotope": "7Li", "quadrupole_coupling_size_MHz": 0.046, "highest_NQR_line_MHz": 0.023}, "V1": {"Vzz_1e21_V_per_m2": 1.47, "asymmetry": 0.0, "Vzz_axis": "along c", "isotope": "51V", "quadrupole_coupling_size_MHz": 1.85, "highest_NQR_line_MHz": 0.395}, "V2": {"Vzz_1e21_V_per_m2": 0.37, "asymmetry": 0.0, "Vzz_axis": "along c", "isotope": "51V", "quadrupole_coupling_size_MHz": 0.463, "highest_NQR_line_MHz": 0.099}, "Ru1": {"Vzz_1e21_V_per_m2": 0.22, "asymmetry": 0.0, "isotope": "101Ru", "quadrupole_coupling_size_MHz": 2.47, "highest_NQR_line_MHz": 0.74}, "Ru2": {"Vzz_1e21_V_per_m2": -4.19, "asymmetry": 0.0, "isotope": "101Ru", "quadrupole_coupling_size_MHz": 46.6, "highest_NQR_line_MHz": 14.0}, "Ru3": {"Vzz_1e21_V_per_m2": -1.54, "asymmetry": 0.0, "isotope": "101Ru", "quadrupole_coupling_size_MHz": 17.1, "highest_NQR_line_MHz": 5.14}}}, "ground_state": {"method": "r²SCAN", "program": "dft", "energy_above_hull_meV_per_atom": 37, "magnetic_order": "ferromagnetic", "kind_of_order_is_decided_in_this_method": false}, "notes_on_the_results": {"notes": ["At V2, a coarser mesh of k-points changes the gradient by 7%.", "By Löwdin's projections, V1's d orbitals hold 3.81 electrons, and dxy + dx²−y² − (dxz + dyz)/2 − dz² is +0.08, with z along the axis of Vzz; V2's d orbitals hold 3.81 electrons, and dxy + dx²−y² − (dxz + dyz)/2 − dz² is 0.00, with z along the axis of Vzz. These counts move charge from anions to cations, so they compare only between sites with like neighbours, and to about 0.03 electron. A positive imbalance makes Vzz more positive, but uneven p orbitals, which aren't counted, often outweigh it.", "At Li, Ru1, Ru2 and Ru3, a coarser mesh of k-points may change the gradient by up to a quarter, or by 0.04 × 10²¹ V/m² where it is small.", "The remaining notes are on the crystal's structure and ground state.", "The magnetic order is undecided, since the lowest states are too close to rank with confidence. DFT often gives a metal weak moments that the real one lacks, so this one's may not be real."]}, "run_times": {"this_property": ["r²SCAN single point with electric field gradients, 2 runs (10 atoms, spin-polarised): 63 s (1,350 k-points) and 99 s (2,888 k-points) on 16 vCPUs (Intel Xeon).", "r²SCAN single point (10 atoms, 676 k-points, spin-polarised): 3.2 min on 4 vCPUs (Intel Xeon).", "Together these used 56 vCPU-minutes."]}}